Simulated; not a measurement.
{"formula": "BaCaPb", "space_group": "Pnma", "property": "electric field gradients and quadrupole couplings", "method": {"name": "r²SCAN", "program": "dft", "known_error": "In our tests on 74 crystals, 83 quadrupole couplings of various elements lay typically 10% from the measured ones, and within 25% four times in five, though small ones can be far off."}, "notes": ["The gradients are for atoms at rest. Vzz is the tensor's principal value of largest size. A coupling is the size of eQVzz/h, for the isotope's tabulated quadrupole moment Q (Stone, IAEA, INDC(NDS)-0833, 2021).", "Spin–orbit coupling is left out, which can move the gradients at and beside Pb. In our tests it moved some heavy elements' by next to nothing, and Bi's in Bi₂Se₃ by over half.", "We haven't compared a gradient at Pb with measurement, so the known error doesn't cover it.", "The remaining notes are on the crystal's structure and ground state.", "The ground state's two gaps alone don't show whether spin–orbit coupling has inverted the bands.", "Without spin–orbit coupling, the gap in r²SCAN of a compound of Pb, Bi or Po can be far wider than the real one, as it is in PbTe and Bi₂Te₃.", "With spin–orbit coupling a gap in r²SCAN is usually too narrow, unless the bands are inverted, so it needn't be nearer the real one than the gap without."], "values": {"sites": {"Ba": {"Vzz_1e21_V_per_m2": 6.02, "asymmetry": 0.37, "Vzz_axis": "at 23° to its shortest bond (to Pb)", "isotope": "137Ba", "quadrupole_coupling_size_MHz": 34.4, "highest_NQR_line_MHz": 17.6}, "Ca": {"Vzz_1e21_V_per_m2": -0.4, "asymmetry": 0.55, "isotope": "43Ca", "quadrupole_coupling_size_MHz": 0.393, "highest_NQR_line_MHz": 0.082}, "Pb": {"Vzz_1e21_V_per_m2": 6.88, "asymmetry": 0.33}}}, "structure": {"cell": {"a": 8.955, "b": 5.354, "c": 9.745}, "sites": [["Ba", "4c", 0.0208, 0.25, 0.1816], ["Ca", "4c", 0.144, 0.25, 0.5724], ["Pb", "4c", 0.2758, 0.25, 0.8927]], "relaxed_in": "r²SCAN", "starting_structure": "a calculated one from the Materials Project"}, "ground_state": {"method": "r²SCAN", "program": "dft", "energy_above_hull_meV_per_atom": 0, "magnetic_order": "none"}, "run_times": {"this_property": ["r²SCAN single point with electric field gradients (12 atoms, 90 k-points): 36 s on 4 vCPUs (Intel Xeon)."]}}